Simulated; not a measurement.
{"formula": "Sr2BiIrO6", "space_group": "R-3", "property": "band gap and magnetic moments under pressure", "method": {"name": "r²SCAN, from cells of slightly less and more volume with the shape and atoms relaxed, at 0 K", "program": "dft", "known_error": "In our tests of r²SCAN on nine mostly stiff crystals without moments, the gap's dE/d ln V was on average 1.0 eV from the measured one and its dE/dP 7 meV per GPa, though a soft crystal's error per GPa can be many times that, and those tests say nothing of a magnet's slopes."}, "notes": ["The remaining notes are on the crystal's structure and ground state.", "With spin–orbit coupling a gap in r²SCAN is usually too narrow, so it needn't be nearer the real one than the gap without.", "The magnetic orders were compared without spin–orbit coupling, which is strong on Ir, and can change which is lowest.", "r²SCAN can choose the wrong magnetic order, or give one to a crystal that really has none."], "caution": "Some of these results are doubtful; see the notes after them.", "structure": {"cell": {"a": 5.995, "c": 13.779}, "sites": [["Sr", "6c", 0, 0, 0.2599], ["Bi", "3a", 0, 0, 0], ["Ir", "3b", 0, 0, 0.5], ["O", "18f", 0.0343, 0.432, 0.2475]], "relaxed_in": "r²SCAN", "starting_structure": "a calculated one, made by putting other elements into a structure from the Materials Project or the Crystallography Open Database and relaxing it with the learned potential PET-OMat"}, "values": {"gap_slope_with_pressure_meV_per_GPa": 3.5, "gap_slope_with_log_volume_eV": -0.46, "least_direct_gap_slope_with_log_volume_eV": -0.9, "log_moment_slope_with_log_volume": 0.61, "hydrostatic_bulk_modulus_GPa": 131}, "ground_state": {"method": "r²SCAN", "program": "dft", "energy_above_hull_meV_per_atom": 52, "band_gap_eV": 0.17, "band_gap_with_spin_orbit_eV": 0.0, "magnetic_order": "antiferromagnetic"}, "notes_on_the_results": {"notes": ["With 1% less and more volume (steps of 0.01 in ln V), and the shape and atoms relaxed, in the same magnetic order, the pressure changes by +1.34 and −1.28 GPa, which is a bulk modulus of 131 GPa. Each 1% of volume changes a by 0.26% and c by 0.48%.", "The r²SCAN gap changes by +4 meV when squeezed and by −5 meV when stretched, so dE/d ln V is −0.46 eV and dE/dP is 3.5 meV per GPa.", "The least direct gap changes by +9 meV when squeezed and by −9 meV when stretched, so its dE/d ln V is −0.90 eV and its dE/dP is 6.9 meV per GPa.", "The integral of the spin density's size, which is 0.18 μB per atom, changes by −0.63% when squeezed and by +0.59% when stretched, so d ln m/d ln V is 0.61.", "A slope of under 1 eV in the volume is within the method's error, so even its sign is unsure.", "Spin–orbit coupling closes the gap in r²SCAN, so these values, which leave it out, may be far off.", "The remaining notes are on the crystal's structure and ground state.", "Without a U, the gap in r²SCAN of a compound with moments on an open d shell can be several times too narrow."]}, "run_times": {"this_property": ["r²SCAN relaxation in a fixed cell, 5 runs (20 atoms, 196 k-points, spin-polarised): from 17 s (1 step) to 27 s (4 steps) on 16 vCPUs (AMD EPYC), summing to 1.7 min.", "r²SCAN single point with band energies, 3 runs (20 atoms, 196 k-points, spin-polarised): from 30 s (bands at 101 k-points) to 35 s (bands at 103 k-points) on 16 vCPUs (AMD EPYC), summing to 95 s.", "Together these used 53 vCPU-minutes."]}}